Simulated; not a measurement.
{"formula": "GdTa7O19", "space_group": "P-6c2", "property": "piezoelectric response", "method": {"name": "r²SCAN, from the Berry phases and stresses of strained cells, the Born charges and the vibrations at Γ, at 0 K, with those charges from Berry phases, and with the electronic permittivity in HSE06, in its magnetic order", "program": "dft", "known_error": "In our tests of r²SCAN on three crystals like wurtzite, d₃₃ was 2 to 20% from the measured one, and a soft crystal's coefficients, or those whose electrons' and atoms' parts largely cancel, can be much further off; none of those tests was on a magnet."}, "notes": ["Perturbation theory here doesn't take r²SCAN with spin, so the electronic permittivity, on which k² and g rest in part, is HSE06's. In our tests HSE06's electronic permittivity was 5% below the measured one in MnO, and 7 to 25% below PBEsol+U's in four oxides.", "The coefficients are the independent ones of one domain, in Voigt's notation, with x along a and y in the plane of a and b. e is for a held strain, and d for a free crystal.", "The values leave out spin–orbit coupling.", "The remaining notes are on the crystal's structure and ground state.", "In a wide-gap oxide of Ti, V, Nb, Ta, Mo or W, the gap in r²SCAN is typically 0 to 15% below the measured edge of absorption, by our tests.", "With spin–orbit coupling a gap in r²SCAN is usually too narrow, so it needn't be nearer the real one than the gap without.", "r²SCAN can choose the wrong magnetic order, or give one to a crystal that really has none."], "caution": "Some of these results are doubtful; see the notes after them.", "values": {"largest_longitudinal_e_C_per_m2": 0.06, "largest_longitudinal_d_pC_per_N": 1.6, "largest_shear_d_pC_per_N": 3.2, "size_of_hydrostatic_d_pC_per_N": 0.0, "largest_longitudinal_g_mV_m_per_N": 5.8, "largest_thickness_coupling_k2_percent": 0.0, "largest_shear_thickness_coupling_k2_percent": 0.1, "largest_clamped_film_e31f_C_per_m2": 0.11, "largest_harvesting_figure_GPa": 0.0, "e_C_per_m2": {"e22": 0.06}, "d_pC_per_N": {"d22": 1.6}, "elastic_constants_GPa": {"C11": 273, "C12": 238, "C13": 101, "C33": 401, "C44": 78.5}}, "structure": {"cell": {"a": 6.219, "c": 19.933}, "sites": [["Gd", "2a", 0, 0, 0], ["Ta", "2c", "1/3", "2/3", 0], ["Ta", "12l", 0.0268, 0.3338, 0.1559], ["O", "4g", 0, 0, 0.1315], ["O", "4h", "1/3", "2/3", 0.1669], ["O", "6k", 0.044, 0.2899, 0.25], ["O", "12l", 0.0969, 0.3809, 0.0563], ["O", "12l", 0.4205, 0.0871, 0.6534]], "relaxed_in": "r²SCAN", "starting_structure": "a calculated one from the Materials Project"}, "ground_state": {"method": "r²SCAN", "program": "dft", "energy_above_hull_meV_per_atom": 0, "magnetic_order": "ferromagnetic", "kind_of_order_is_decided_in_this_method": false}, "notes_on_the_results": {"notes": ["The longitudinal e is largest in size along the lattice's [1 −1 0], at +0.06 C/m². Of that, +0.01 comes from the electrons with the atoms held, and +0.05 from the atoms' shifts, to which the vibration at 162 cm⁻¹ (54% Ta and 46% O, by kinetic energy) gives +0.52.", "A plate's most nearly longitudinal thickness vibration has a coupling k² of under 0.1%, however the plate is cut. A shear thickness vibration's k² is up to 0.1%, with the normal along a. Its motion is along (x, y, z) = (0.00, 1.00, 0.00), with an e of 0.06 C/m² in size and a stiffness at zero field of 17.9 GPa. The static permittivity along that normal is 31.1.", "In a film that its substrate holds in the plane, the transverse coefficient e₃₁,f, which is the charge on its faces for a stretch in the plane, is up to 0.11 C/m² in size, with the film's normal along the lattice's [1 −1 0]. With that normal, e₃₁,f is −0.11 C/m² for a stretch along (x, y, z) = (0.50, 0.87, 0.00), against −0.02 for one across that. Of the −0.11, −0.01 comes from the electrons with the atoms held, and −0.10 from the atoms' shifts, to which the vibration at 162 cm⁻¹ (54% Ta and 46% O, by kinetic energy) gives −0.97. The harvesting figure e₃₁,f²/ε is under 0.1 GPa.", "In size, the largest longitudinal d is 1.6 pC/N, along the lattice's [1 −1 0]. The largest voltage coefficient g of a plate with electrodes on its faces, which is d over the free crystal's permittivity, both along its normal, is 5.8 mV m/N, along the lattice's [1 −1 0]. The largest shear coefficient of any cut is 3.2 pC/N in size, with the field along a, and the shear in a plane that contains the field. The crystal isn't polar, so an equal pressure on all sides gives no polarisation.", "No total e here reaches 0.1 C/m², and two programs' values can differ by 0.02 C/m², so e and the figures that follow from it are rough.", "A comparison in PBEsol, on the crystal relaxed again, gave no result. One of its runs stopped before its end. That relaxation, and any run in PBEsol with phonons or Berry phases, count in this record's times, but not in its values.", "The remaining notes are on the crystal's structure and ground state.", "The magnetic order is undecided, since the lowest states are too close to rank with confidence.", "The ground state's band edges weren't searched for again with spin–orbit coupling, so its gap with that may be too wide."]}, "run_times": {"this_property": ["r²SCAN finite-difference Γ-point phonons with their ground state (54 atoms, 32 k-points, spin-polarised): 35 min on 16 vCPUs (AMD EPYC).", "r²SCAN single point with Berry-phase polarisation, 34 runs (54 atoms, 32 k-points, spin-polarised): 4.3 to 22 min each on 16 vCPUs, summing to 4.8 h.", "HSE06 single point (54 atoms, 9 k-points, spin-polarised): 2.2 min on 16 vCPUs (AMD EPYC).", "HSE06 DFPT permittivity and Born charges with their ground state (54 atoms, 9 k-points, spin-polarised): 19 min on 32 vCPUs (AMD EPYC).", "PBEsol single point, 2 runs (54 atoms, spin-polarised): 58 s (32 k-points) and 3.6 min (72 k-points) on 4 vCPUs (Intel Xeon).", "PBEsol relaxation (54 atoms, 32 k-points, spin-polarised, 5 steps): 2.6 min on 4 vCPUs (Intel Xeon Platinum 8375C).", "PBEsol single point with band energies, 2 runs (54 atoms, 72 k-points, spin-polarised): 2.9 min (bands at 15 k-points) and 7.5 min (bands at 41 k-points) on 4 vCPUs (Intel Xeon).", "PBEsol single point with band energies (54 atoms, 72 k-points, bands at 17 k-points, spin-polarised): 51 s on 16 vCPUs (AMD EPYC).", "PBEsol DFPT Γ-point phonons, permittivity and Born charges with their ground state, unfinished (54 atoms, 50 k-points, spin-polarised): 75 min on 32 vCPUs (AMD EPYC).", "Together these used 138 vCPU-hours."]}}